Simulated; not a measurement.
{"formula": "YTiGe", "space_group": "I4/mmm", "property": "phonon-limited electrical resistivity", "method": {"name": "Harmonic phonons and their coupling to each spin's electrons by linear response in PBEsol, without spin–orbit coupling, and then the Boltzmann equation with the spins held in the ground state's order, whose result our own script scales to the converged plasma energies", "program": "dft", "known_error": "It leaves out magnons and disorder of the spins, and in our tests it gave 0.24 to 0.79 times the measured resistivities of seven magnets that are ordered at 300 K, and Fe's current a polarisation of 21%, against 77% measured in a film (arXiv:2412.20531). Those tests had a wider smearing, of Methfessel and Paxton's kind, than this run, whose Gaussian of 0.05 eV we haven't tested against measurements."}, "notes": ["The mesh of phonons stands for a supercell 11 Å wide.", "Magnons and disorder of the spins are left out. They add to the resistivity and mix the two spins' currents, the more so the nearer the ordering temperature is, which isn't calculated here.", "A magnet's phonons are interpolated plainly, with no correction from the mesh for the Fermi surface, which can put λ a fifth or more off.", "These numbers are for spins that are held in order, which can itself make directions differ. If the real crystal orders only below 300 K, or not at all, then at 300 K its current isn't polarised, and any disordered moments may scatter more than the phonons do.", "It's in PBEsol since we don't run r²SCAN's linear response on magnets.", "The remaining notes are on the crystal's structure and ground state.", "r²SCAN can give a metal moments that are too large, or that the real one lacks, and can choose the wrong order."], "caution": "Some of these results are doubtful; see the notes after them.", "structure": {"cell": {"a": 4.057, "c": 15.437}, "sites": [["Y", "4e", 0, 0, 0.1745], ["Ti", "4c", 0, 0.5, 0], ["Ge", "4e", 0, 0, 0.378]], "relaxed_in": "r²SCAN", "starting_structure": "a calculated one from the Materials Project"}, "values": {"resistivity_300K_microohm_cm": 76, "resistivity_by_axis_300K_microohm_cm": {"a": 73, "c": 83}, "current_weighted_mean_free_path_300K_nm": 2.7, "currents_spin_polarisation_towards_the_majority_percent": 46, "largest_size_of_that_polarisation_along_any_direction_percent": 55, "carriers_by_spin": {"majority": {"plasma_energy_eV": 2.4, "states_at_fermi_level_per_eV_per_atom": 0.41, "electron_phonon_coupling_lambda": 0.49, "transport_electron_phonon_coupling": 0.51}, "minority": {"plasma_energy_eV": 1.7, "states_at_fermi_level_per_eV_per_atom": 0.65, "electron_phonon_coupling_lambda": 0.59, "transport_electron_phonon_coupling": 0.68}}}, "ground_state": {"method": "r²SCAN", "program": "dft", "energy_above_hull_meV_per_atom": 0, "magnetic_order": "ferromagnetic"}, "notes_on_the_results": {"notes": ["The values aren't for the structure given, but for the one to which it relaxes again in PBEsol, where its volume is 3.8% smaller. The moments within its atoms' spheres are 39% below the ground state's, and its net moment is 1.29 μB per formula unit, against the ground state's 1.83.", "The resistivity that is given without an axis is the inverse of the conductivity's mean over directions, any mean free path is a mean too, and each plasma energy a root mean square. The mean free path is so short that a real crystal's resistivity would begin to saturate.", "The current is shared between the spins by Ziman's formula, as if only phonons scattered, and no collision flipped a spin. Its polarisation is then +46% in the mean over directions, and runs from +42% to +55% with the direction.", "Any mean free path isn't scaled to the converged plasma energies, and its convergence wasn't checked. With an eighth of the points on the mesh for the Fermi surface, the resistivity differs by up to 3%. For any spin that carries much of the current, the full mesh's density of states is within 3% of the converged one. The phonons' own mesh wasn't refined. The phonons were calculated directly at none of the wavevectors that would double the primitive cell, so an instability there could be missed."]}, "run_times": {"this_property": ["PBEsol single point, 2 runs (6 atoms, spin-polarised): 9 s (64 k-points) and 22 s (800 k-points) on 4 vCPUs (AMD EPYC).", "PBEsol relaxation (6 atoms, 400 k-points, spin-polarised, 6 steps): 25 s on 4 vCPUs (AMD EPYC).", "PBEsol DFPT electron–phonon coupling with its ground state and Boltzmann resistivity (6 atoms, 1,125 k-points, 9-point q-mesh, 4,608-point fine k- and q-mesh, spin-polarised): 62 min on 60 vCPUs (Intel Xeon).", "Together these used 62 vCPU-hours."]}}